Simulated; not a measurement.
{"formula": "BiCrTaO6", "space_group": "Cmm2", "property": "electric field gradients and quadrupole couplings", "method": {"name": "r²SCAN+U (U = 1 eV on Cr)", "program": "dft", "known_error": "In our tests on 74 crystals, none a known magnet or with a U, 83 quadrupole couplings lay typically 10% from the measured ones, but small ones can be far off, and in four salts with nearly degenerate d orbitals Fe's Mössbauer splittings were mostly 1.6 to 3 times too large."}, "notes": ["The gradients are for atoms at rest. Vzz is the tensor's principal value of largest size. A coupling is the size of eQVzz/h, for the isotope's tabulated quadrupole moment Q (Stone, IAEA, INDC(NDS)-0833, 2021, and for Bi arXiv:2503.19488). A site's number counts its element's sites in the structure's order. The gradients are calculated with harder PAW data than usual, which can change the gradients at elements other than Bi by about a tenth.", "Spin–orbit coupling is left out, which can move the gradients at and beside Bi and Ta. In our tests it moved some heavy elements' by next to nothing, and Bi's in Bi₂Se₃ by over half.", "The gradients are those of the magnetic state, whose order, uneven filling of the orbitals or slight distortion can give a site a gradient or an asymmetry that the structure's symmetry forbids. Where it makes a site's atoms differ, the largest is given. An NQR line leaves out the hyperfine field of that order, which would split it.", "The remaining notes are on the crystal's structure and ground state.", "In our tests on oxides, the gap in r²SCAN with a U missed measured ones by 0.5 eV on average, and was about as often too wide as too narrow.", "r²SCAN+U can choose the wrong magnetic order, or give one to a crystal that really has none."], "caution": "Some of these results are doubtful; see the notes after them.", "values": {"sites": {"Bi1": {"Vzz_1e21_V_per_m2": 13.0, "asymmetry": 0.41, "Vzz_axis": "along a", "isotope": "209Bi", "quadrupole_coupling_size_MHz": 133, "highest_NQR_line_MHz": 21.8}, "Bi2": {"Vzz_1e21_V_per_m2": 7.15, "asymmetry": 0.57, "Vzz_axis": "along b", "isotope": "209Bi", "quadrupole_coupling_size_MHz": 72.9, "highest_NQR_line_MHz": 11.8}, "Cr1": {"Vzz_1e21_V_per_m2": 1.52, "asymmetry": 0.47, "isotope": "53Cr", "quadrupole_coupling_size_MHz": 5.51, "highest_NQR_line_MHz": 2.85}, "Cr2": {"Vzz_1e21_V_per_m2": -3.31, "asymmetry": 0.55, "isotope": "53Cr", "quadrupole_coupling_size_MHz": 12.0, "highest_NQR_line_MHz": 6.3}, "Ta1": {"Vzz_1e21_V_per_m2": 22.6, "asymmetry": 0.02, "isotope": "181Ta", "quadrupole_coupling_size_MHz": 1730, "highest_NQR_line_MHz": 371}, "Ta2": {"Vzz_1e21_V_per_m2": 28.2, "asymmetry": 0.11, "isotope": "181Ta", "quadrupole_coupling_size_MHz": 2163, "highest_NQR_line_MHz": 463}, "O1": {"Vzz_1e21_V_per_m2": 9.22, "asymmetry": 0.53, "isotope": "17O", "quadrupole_coupling_size_MHz": 5.71, "highest_NQR_line_MHz": 1.63}, "O2": {"Vzz_1e21_V_per_m2": -3.25, "asymmetry": 0.81, "isotope": "17O", "quadrupole_coupling_size_MHz": 2.01, "highest_NQR_line_MHz": 0.549}, "O3": {"Vzz_1e21_V_per_m2": -4.73, "asymmetry": 0.19, "isotope": "17O", "quadrupole_coupling_size_MHz": 2.93, "highest_NQR_line_MHz": 0.873}, "O4": {"Vzz_1e21_V_per_m2": -10.9, "asymmetry": 0.95, "isotope": "17O", "quadrupole_coupling_size_MHz": 6.76, "highest_NQR_line_MHz": 1.8}, "O5": {"Vzz_1e21_V_per_m2": -10.1, "asymmetry": 0.78, "isotope": "17O", "quadrupole_coupling_size_MHz": 6.27, "highest_NQR_line_MHz": 1.72}, "O6": {"Vzz_1e21_V_per_m2": 3.87, "asymmetry": 0.59, "isotope": "17O", "quadrupole_coupling_size_MHz": 2.4, "highest_NQR_line_MHz": 0.678}}}, "structure": {"cell": {"a": 6.702, "b": 6.844, "c": 9.562}, "sites": [["Bi", "2a", 0, 0, 0], ["Bi", "2b", 0, 0.5, 0.4881], ["Cr", "2a", 0, 0, 0.3296], ["Cr", "2b", 0, 0.5, 0.8193], ["Ta", "2a", 0, 0, 0.662], ["Ta", "2b", 0, 0.5, 0.1543], ["O", "4d", 0.1842, 0, 0.4915], ["O", "4d", 0.2078, 0, 0.7959], ["O", "4d", 0.2097, 0, 0.1836], ["O", "4e", 0, 0.2967, 0.3193], ["O", "4e", 0, 0.3011, 0.661], ["O", "4e", 0, 0.3279, 0.9924]], "relaxed_in": "r²SCAN+U (U = 1 eV on Cr)", "starting_structure": "a calculated one from the Alexandria database"}, "ground_state": {"method": "r²SCAN+U", "program": "dft", "energy_above_hull_meV_per_atom": 124, "magnetic_order": "ferrimagnetic"}, "notes_on_the_results": {"notes": ["By Löwdin's projections, Bi1's p orbital along the axis of Vzz holds 0.49 electrons, and the two across it 0.52 each on average; Bi2's p orbital along the axis of Vzz holds 0.54 electrons, and the two across it 0.55 each on average. These counts move charge from anions to cations, so they compare only between sites with like neighbours, and to about 0.03 electron. In our tests an imbalance of under 0.2 electron followed the gradient poorly.", "Where the asymmetry is near 1, Vzz's sign and axis say little.", "The remaining notes are on the crystal's structure and ground state.", "The crystal's relaxation began in space group P4_2nm with 18 atoms in the primitive cell, and didn't keep that symmetry.", "Its opposed Cr moments are equal, as in an antiferromagnet, and it counts as ferrimagnetic only because no symmetry relates their sites.", "Against the structure on which the magnetic orders were first compared, the lowest one's relaxation strains the crystal by up to 1.1% and shifts atoms by up to 0.15 Å.", "The electrons with a U may settle in several states, and this is the lowest that a search found in this cell."]}, "run_times": {"this_property": ["r²SCAN+U single point with electric field gradients (36 atoms, 96 k-points, spin-polarised, 800 eV cutoff): 3.2 min on 16 vCPUs (AMD EPYC).", "r²SCAN+U single point (36 atoms, 96 k-points, spin-polarised): 89 s on 16 vCPUs (AMD EPYC).", "Together these used 75 vCPU-minutes."]}}